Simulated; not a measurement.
{"formula": "CaYBiSe4", "space_group": "P2/m", "property": "refractive index and optical absorption", "method": {"name": "r²SCAN+rVV10 by independent particles, moved to HSE06's gap, without excitons, local fields, phonons or spin–orbit coupling", "program": "dft", "known_error": "In our tests on 54 crystals with direct gaps over 1.2 eV, it missed the refractive index measured below the gap by 3% on average, while Abbe numbers were about a quarter too high, and absorption near the edge was often only half the measured."}, "notes": ["If p, d or f levels of Bi form a band edge, spin–orbit coupling mixes them, which can brighten a weak or forbidden transition, though not one that parity forbids, and can shrink the spread between polarisations.", "The onsets share the error of HSE06's gap. In our tests on 150 semiconductors to which it gave 1 to 4 eV, HSE06 missed the measured gap by 0.3 eV on average, and was up to about 1 eV too narrow in ionic ones.", "Coordinates of k are in the reciprocal axes of the conventional cell."], "caution": "Some of these results are doubtful; see the notes after them.", "values": {"refractive_index_at_long_wavelengths": 2.77, "electronic_permittivity": 7.68, "refractive_index_at_589_nm": 3.05, "refractive_index_at_589_nm_by_polarisation": {"at 8° from c": 2.89, "nearly perpendicular to the bc plane": 3.1, "along b": 3.16}, "birefringence_at_long_wavelengths": 0.173, "birefringence_at_589_nm": 0.274, "abbe_number": null, "onset_of_direct_absorption_at_1_per_μm_eV": 2.77, "onset_above_band_gap_eV": 1.09, "onset_of_direct_absorption_at_10_per_μm_eV": 3.3, "direct_absorption_at_589_nm_per_μm": 0.0093, "efficiency_of_an_ideal_solar_cell_0.5_μm_thick_by_direct_absorption_percent": 4.9}, "structure": {"cell": {"a": 7.087, "b": 4.145, "c": 7.121, "beta": 108.45}, "sites": [["Ca", "1a", 0, 0, 0], ["Y", "1g", 0.5, 0, 0.5], ["Bi", "1f", 0, 0.5, 0.5], ["Se", "2m", 0.2541, 0, 0.7457], ["Se", "2n", 0.262, 0.5, 0.2529]], "relaxed_in": "r²SCAN+rVV10", "starting_structure": "a calculated one, made by putting other elements into a structure from the Materials Project or the Crystallography Open Database and relaxing it with the learned potential PET-OMat"}, "ground_state": {"method": "r²SCAN+rVV10", "program": "dft", "energy_above_hull_meV_per_atom": 26, "magnetic_order": "none"}, "notes_on_the_results": {"notes": ["Every transition is moved up by 0.44 eV, which makes the least direct gap 2.01 eV, as in HSE06. The band gap in HSE06 is 1.68 eV, and without phonons nothing is absorbed between the two.", "The transition across r²SCAN+rVV10's least direct gap, at the zone-boundary point k = (0.5, 0, −0.5), is forbidden or nearly so: its Kane energy 2|p|²/m is under 0.01 eV. The first transition at that point whose mean Kane energy is 1 eV or more lies 1.34 eV higher.", "Direct absorption that is under 1 per μm, but can still matter in a thick piece, begins at the least direct gap of 2.01 eV.", "Some polarisation reaches 1 per μm at 2.74 eV, and at 3.27 eV all of them do, a spread of 0.53 eV. The first polarisation lies along b and the last at 28° from c, 90° apart.", "Up to 9 eV, the mean ε₂, smoothed, has a peak of 16 at 4.5 eV.", "Light of 589 nm lies above the direct gap, so the index there is the real part of a complex one, which we haven't tested and which can change fast with the wavelength. The mean index rises by 0.2818 from 656 to 486 nm, for an Abbe number of 7.3, which doesn't count, since the crystal absorbs at or near those wavelengths.", "Sunlight (AM1.5G) offers 23.0 mA/cm² above the band gap of 1.68 eV, of which a film 500 nm thick on a mirror, with no reflection at its front, absorbs 4.0 by direct transitions. With only the radiative loss of a perfect absorber with that gap, a film's efficiency would be 4.9%. With so indirect a gap a real film also absorbs with a phonon's help, as silicon does, and could be far more efficient.", "Spin–orbit coupling, which is left out, narrows the least direct gap by 0.06 eV, and may move the onsets by as much.", "The remaining notes are on the crystal's structure and ground state.", "Spin–orbit coupling narrows the gap in r²SCAN+rVV10 little, if at all. In our tests on such compounds of Pb, Bi or Po, that gap was typically 20 to 30% narrower than HSE06's, which may itself be too wide."]}, "run_times": {"this_property": ["HSE06 single point with band energies (7 atoms, 80 k-points, bands at 3 k-points): 28 s on 16 vCPUs (AMD EPYC).", "r²SCAN+rVV10 single point with independent-particle optics, 2 runs (7 atoms, 80 k-points): 21 s (1 k-point for the optics, 24 empty bands) and 5.1 min (46 empty bands) on 4 vCPUs (AMD EPYC).", "Together these used 29 vCPU-minutes."]}}